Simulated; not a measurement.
{"formula": "PuSn3", "space_group": "Pm-3m", "property": "electric field gradients and quadrupole couplings", "method": {"name": "r²SCAN", "program": "dft", "known_error": "In our tests on 74 crystals, none a known magnet or with a U, 83 quadrupole couplings lay typically 10% from the measured ones, but small ones can be far off, and in four salts with nearly degenerate d orbitals Fe's Mössbauer splittings were mostly 1.6 to 3 times too large."}, "notes": ["The gradients are for atoms at rest. Vzz is the tensor's principal value of largest size.", "Spin–orbit coupling is left out, which can move the gradients at and beside Pu and Sn. In our tests it moved some heavy elements' by next to nothing, and Bi's in Bi₂Se₃ by over half.", "The gradients are those of the magnetic state, whose order, uneven filling of the orbitals or slight distortion can give a site a gradient or an asymmetry that the structure's symmetry forbids. Where it makes a site's atoms differ, the largest is given.", "The remaining notes are on the crystal's structure and ground state.", "A partly filled 5f shell has several states in r²SCAN, and a calculation can end in one that is up to 0.1 eV per atom above the lowest, with another gap and another ranking of the magnetic orders. In our tests, r²SCAN's volumes for metals with moments on plutonium ran from 6% too small to 10% too large.", "The ground state's moments on plutonium are the spins alone, without the orbital moments that spin–orbit coupling brings. The real moments on plutonium, and their order, may be quite different, and in many such metals they vanish.", "DFT can miss strong correlation in the 5f bands of plutonium, so the real states at the Fermi level may be quite different.", "r²SCAN can give a metal moments that are too large, or that the real one lacks, and can choose the wrong order."], "caution": "The crystal's structure or ground state is in some doubt; see the notes after the results.", "structure": {"cell": {"a": 4.672}, "sites": [["Pu", "1a", 0, 0, 0], ["Sn", "3c", 0, 0.5, 0.5]], "relaxed_in": "r²SCAN", "starting_structure": "a measured one from the Crystallography Open Database"}, "values": {"sites": {"Pu": {"Vzz_1e21_V_per_m2": null}, "Sn": {"Vzz_1e21_V_per_m2": 18.1, "asymmetry": 0.06, "Vzz_axis": "along ⟨100⟩"}}}, "ground_state": {"method": "r²SCAN", "program": "dft", "energy_above_hull_meV_per_atom": 0, "magnetic_order": "antiferromagnetic"}, "notes_on_the_results": {"notes": ["In 10²¹ V/m², Vzz comes out as −2.02 (asymmetry 0.00) at Pu. That isn't given as a value, since the f shell may be partly filled, and this calculation can't be relied on for which of its orbitals are filled.", "Among the atoms of Sn, Vzz lies along 3 different directions.", "By Löwdin's projections, Sn's p orbital along the axis of Vzz holds 0.70 electrons, and the two across it 0.86 each on average. These counts move charge from anions to cations, so they compare only between sites with like neighbours, and to about 0.03 electron. In our tests an imbalance of under 0.2 electron followed the gradient poorly.", "The remaining notes are on the crystal's structure and ground state.", "In its magnetic order, a distortion strains the crystal by up to 1.0%, which is averaged out in the structure that is given."]}, "run_times": {"this_property": ["r²SCAN single point with electric field gradients, 2 runs (8 atoms, spin-polarised): 18 s (882 k-points) and 32 s (1,944 k-points) on 16 vCPUs (AMD EPYC).", "r²SCAN single point (8 atoms, 432 k-points, spin-polarised): 43 s on 4 vCPUs (AMD EPYC).", "Together these used 16 vCPU-minutes."]}}